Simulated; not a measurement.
{"formula": "LiSrB3S6", "space_group": "Cc", "property": "Seebeck coefficient against doping and temperature", "of": {"carriers": "holes"}, "method": {"name": "Boltzmann equation at a constant relaxation time, on HSE06's bands with spin–orbit coupling, as our own script fitted them to its levels and r²SCAN's", "program": "The DFT code and BoltzTraP2 26.3.1", "known_error": "In our only tests with gaps over 1 eV in r²SCAN, on three oxides and TiCoSb, whose gaps reach 2.2 eV, it fell short of all 14 measured coefficients, typically by a third."}, "notes": ["BoltzTraP2 interpolated the bands from 95 k-points that symmetry leaves distinct, and misses further points near the edges by about 2 meV.", "Each mass is that of one parabolic band with as many holes and the same conductivity or Seebeck coefficient.", "The values without an axis are for grains of all orientations side by side. In so low a symmetry the axes are the conductivity's principal ones, which are found anew at each doping and temperature.", "While one sign of carrier conducts, the coefficient depends on how the relaxation time changes with energy, and not on its length. The second set of values has scattering in proportion to the density of states, which in doped crystals missed measurements by more, nearly always falling short, and sometimes had the wrong sign.", "The highest power factor is sought among the dopings of 10¹⁷ to 10²¹ per cm³ that give the coefficient the carriers' own sign, and leave the Fermi level within 0.5 eV of the gap.", "Doping only moves the Fermi level in the static crystal's bands, which is crude at 10²¹ per cm³. Phonon drag and polarons are left out, and whether the crystal can be so doped or so heated isn't calculated.", "The remaining notes are on the crystal's structure and ground state.", "The gap in r²SCAN is typically 20 to 30% too narrow, by our tests."], "structure": {"cell": {"a": 15.004, "b": 8.747, "c": 7.938, "beta": 116.83}, "sites": [["Li", "4a", 0, 0.1065, 0], ["Sr", "4a", 0.1612, 0.3802, 0.4601], ["B", "4a", 0.2007, 0.0387, 0.8903], ["B", "4a", 0.3268, 0.3201, 0.9063], ["B", "4a", 0.4226, 0.0068, 0.9948], ["S", "4a", 0.0296, 0.392, 0.0381], ["S", "4a", 0.0872, 0.0488, 0.3564], ["S", "4a", 0.2043, 0.246, 0.8622], ["S", "4a", 0.3058, 0.0892, 0.4465], ["S", "4a", 0.3235, 0.4839, 0.343], ["S", "4a", 0.4422, 0.212, -0.0025]], "relaxed_in": "r²SCAN", "starting_structure": "a measured one from the Crystallography Open Database"}, "values": {"net_doping_per_cm3": [1e+18, 1e+19, 1e+20, 1e+21], "seebeck_coefficient_microvolt_per_K": {"300 K": [655, 457, 263, 82], "600 K": [724, 525, 327, 132], "900 K": [763, 564, 366, 169]}, "seebeck_coefficient_with_scattering_by_density_of_states_microvolt_per_K": {"300 K": [584, 386, 196, 42], "600 K": [677, 479, 282, 93], "900 K": [726, 528, 330, 136]}, "seebeck_coefficient_by_axis_microvolt_per_K": {"best conducting": {"300 K": [657, 459, 264, 80], "600 K": [716, 518, 319, 118], "900 K": [748, 550, 351, 150]}, "second": {"300 K": [655, 457, 263, 82], "600 K": [723, 525, 326, 130], "900 K": [760, 562, 363, 166]}, "third": {"300 K": [649, 451, 257, 93], "600 K": [757, 559, 362, 184], "900 K": [814, 616, 419, 228]}}, "conductivity_over_relaxation_time_1e18_per_ohm_m_s": {"300 K": [0.01, 0.1, 0.97, 7.0], "600 K": [0.0058, 0.058, 0.57, 4.5], "900 K": [0.0038, 0.038, 0.37, 3.1]}, "conductivity_over_relaxation_time_by_axis_1e18_per_ohm_m_s": {"best conducting": {"300 K": [0.017, 0.17, 1.7, 12], "600 K": [0.0098, 0.098, 0.95, 7.4], "900 K": [0.0061, 0.061, 0.6, 4.9]}, "second": {"300 K": [0.0092, 0.092, 0.88, 6.3], "600 K": [0.0053, 0.053, 0.51, 4.0], "900 K": [0.0034, 0.034, 0.34, 2.8]}, "third": {"300 K": [0.0038, 0.037, 0.35, 2.4], "600 K": [0.0023, 0.023, 0.23, 2.0], "900 K": [0.0019, 0.019, 0.19, 1.7]}}, "fermi_level_below_the_valence_band_top_eV": {"300 K": [-0.14, -0.08, -0.01, 0.07], "600 K": [-0.34, -0.22, -0.1, 0.04], "900 K": [-0.56, -0.39, -0.21, -0.01]}, "conductivity_mass_in_electron_masses": {"300 K": [2.8, 2.8, 2.9, 4.0], "600 K": [4.8, 4.9, 5.0, 6.3], "900 K": [7.4, 7.4, 7.6, 9.0]}, "seebeck_mass_in_electron_masses": {"300 K": [3.5, 3.5, 3.5, 2.9], "600 K": [3.0, 3.0, 2.9, 2.5], "900 K": [2.7, 2.7, 2.7, 2.4]}, "highest_power_factor_over_relaxation_time_1e10_W_per_m_K2_s": {"300 K": 8.2, "600 K": 9.2, "900 K": 9.3}, "doping_at_that_power_factor_per_cm3": {"300 K": 3e+20, "600 K": 5e+20, "900 K": 7e+20}, "seebeck_coefficient_at_that_power_factor_microvolt_per_K": {"300 K": 177, "600 K": 193, "900 K": 195}, "gap_of_these_bands_eV": 3.92}, "ground_state": {"method": "r²SCAN", "program": "dft", "energy_above_hull_meV_per_atom": 0, "magnetic_order": "none"}, "notes_on_the_results": {"notes": ["The bands are r²SCAN's, corrected by a fit to HSE06's own levels at 36 k-points. Near the edges the fit misses a point that is left out of it by about 5 meV, on average.", "The bands have a gap of 3.92 eV, against a gap of 3.24 eV in r²SCAN with spin–orbit coupling.", "Within 0.3 eV of their top, the valence bands have maxima at a point near k = (0, 0.58, 0) (2 valleys), at the zone-boundary point k = (0.5, 0.5, 0) (2 valleys, 0.16 eV lower), at the zone-boundary point k = (1, 0, 0) (one valley, in one spin–orbit branch, 0.17 eV lower) and at a point near k = (0, 0.71, 0) (2 valleys, in one spin–orbit branch, 0.23 eV lower). Here k is in the reciprocal axes of the conventional cell. Valleys with a barrier of under 15 meV between them count as one. Where the coupling parts the spins, a valley that is named for a point may lie beside it."]}, "run_times": {"this_property": ["r²SCAN+SOC single point with band energies, 3 runs (22 atoms, 24 k-points): from 27 s (bands at 5 k-points) to 2.5 min (bands at 110 k-points) on 16 vCPUs (AMD EPYC), summing to 3.8 min.", "Gaussian-process model of a hybrid's correction to the bands, 3 runs: 1 to 2 s each on 4 vCPUs (AMD EPYC), summing to 5 s.", "HSE06+SOC single point with band energies, 2 runs (22 atoms, 8 k-points, light settings): 6.0 min (bands at 13 k-points) and 6.8 min (bands at 18 k-points) on 16 vCPUs (AMD EPYC).", "BoltzTraP2, band interpolation and Boltzmann transport (22 atoms, 32 bands, 95 irreducible k-points): 6 s on 4 vCPUs (AMD EPYC).", "BoltzTraP2, band interpolation and search for valleys (22 atoms, 32 bands, 95 irreducible k-points): 2 s on 4 vCPUs (AMD EPYC).", "Together these used 4.5 vCPU-hours."]}}